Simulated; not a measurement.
{"formula": "RbFeOsO6", "space_group": "P312", "property": "orbital make-up of the electronic states", "method": {"name": "r²SCAN+U (U = 2.5 eV on Fe), with Löwdin's projections of the states", "program": "our DFT code", "known_error": "In our tests on eleven compounds of Cr to Ni, VASP's U, which acts on other orbitals than our DFT code's, gave the d states 1 to 9 points more of the valence edge, in one made the lowest empty state another band's, and moved the d states' centre up by up to 0.4 eV and the anion's p down by up to 0.6 in the five where those were compared, while another choice of orbitals often changes a share by 10 to 60% of itself."}, "notes": ["Our DFT code projects the states on free atoms' orbitals, made orthogonal by Löwdin's method, and our own script averages over energy, so counts and shares are approximate.", "A shell's centre is the mean energy of the middle 80% of its filled states, over all its element's atoms, and its marks are the means around their 10% and 90% points. Its count includes its share of the bonds, so a formally empty shell has one too.", "What a shell has below the lowest energy that is counted, as in the 2s bands of N, O and F, is left out, so its count can be short.", "Energies are from the valence-band top, and states are counted down to −12 eV, or −17 for Rb 4p. A shell may have gaps between its marks, so its centre is a mean and needn't be a level. Weight in a distant band can pull a mark far out, and the centre too.", "The U lowers the filled states of the shell that it acts on and raises the empty ones, so these figures depend on its size.", "The shares of the highest filled and the lowest empty state are means over any states that are degenerate with them. Those within 0.3 eV can differ, since a flatter band nearby can outweigh that state.", "The rest of the states lies in shells that aren't named, such as most elements' outer s, or in no orbital, as between the atoms. Most metals' empty p shells aren't projected on, so their neighbours' counts and shares take in part of that weight.", "These states are calculated without spin–orbit coupling, which would split Os 5d and Rb 4p.", "The remaining notes are on the crystal's structure and ground state.", "In our tests on oxides, the gap in r²SCAN with a U missed measured ones by 0.5 eV on average, and was about as often too wide as too narrow.", "r²SCAN+U can choose the wrong magnetic order, or give one to a crystal that really has none."], "values": {"filled_shells": {"Rb 4p": {"electrons_per_atom": 6.0, "centre_eV": -8.63, "lower_mark_eV": -8.7, "upper_mark_eV": -8.3}, "Fe 3d": {"electrons_per_atom": 5.6, "centre_eV": -5.58, "lower_mark_eV": -7.1, "upper_mark_eV": -1.7}, "Os 5d": {"electrons_per_atom": 4.6, "centre_eV": -6.08, "lower_mark_eV": -7.0, "upper_mark_eV": -4.1}, "O 2p": {"electrons_per_atom": 4.8, "centre_eV": -2.81, "lower_mark_eV": -6.3, "upper_mark_eV": -0.9}}, "shares_within_0.3_eV_of_the_valence_band_top_percent": {"O 2p": 83, "Fe 3d": 14, "Os 5d": 1, "the rest": 2}, "shares_within_0.3_eV_of_the_conduction_band_bottom_percent": {"O 2p": 46, "Os 5d": 44, "Fe 3d": 3, "the rest": 7}, "shares_of_the_highest_filled_state_percent": {"O 2p": 84, "Fe 3d": 14, "Os 5d": 1, "the rest": 2}, "shares_of_the_lowest_empty_state_percent": {"Os 5d": 46, "O 2p": 42, "Fe 3d": 3, "the rest": 10}}, "structure": {"cell": {"a": 5.229, "c": 6.152}, "sites": [["Rb", "1a", 0, 0, 0], ["Fe", "1d", "1/3", "2/3", 0.5], ["Os", "1f", "2/3", "1/3", 0.5], ["O", "6l", 0.412, 0.022, 0.6752]], "relaxed_in": "r²SCAN+U (U = 2.5 eV on Fe)", "starting_structure": "a calculated one from the Alexandria database"}, "ground_state": {"method": "r²SCAN+U", "program": "our DFT code", "energy_above_hull_meV_per_atom": 115, "magnetic_order": "antiferromagnetic"}, "notes_on_the_results": {"notes": ["The highest energy at which Rb 4p holds most of the states is −8.50 eV, and the next band begins 1.15 eV above that."]}, "run_times": {"this_property": ["Our DFT code, r²SCAN+U single point with density of states (18 atoms, 120 k-points, 594-point k-mesh for the density of states, spin-polarised): 2.5 min on 16 vCPUs (Intel Xeon)."]}}